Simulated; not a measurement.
{"formula": "Ba3Si6O9N4", "space_group": "P3", "property": "vacancy", "of": {"defect": "N vacancy", "site": ["N", "3d", 0.4251, 0.2942, 0.6319], "charge": 0}, "method": {"name": "r²SCAN supercell, relaxed in a fixed cell", "program": "dft", "known_error": "In 25 pure metals the vacancy's energy was 0.3 eV from the measured one on average and up to 1.1 eV off, and five vacancies other than O's in compounds with a gap were 0.2 to 1.1 eV too low; no alloy or metallic compound was checked, and of magnetic compounds only two oxides, whose O vacancies were 0.3 and 0.9 eV too high."}, "notes": ["It is in a supercell of 132 atoms that repeats every 12.6 Å.", "In the compound the chemical potential of N is at most its element's, and wherever it is lower, the vacancy costs less by as much.", "Only the neutral defect was calculated, though in a crystal with a gap a charged one may cost less.", "An element's sites are numbered in the order in which the structure lists them.", "The remaining notes are on the crystal's structure and ground state.", "The gap in r²SCAN is typically 20 to 30% too narrow, by our tests."], "structure": {"cell": {"a": 7.256, "c": 6.796}, "sites": [["Ba", "1a", 0, 0, 0], ["Ba", "1b", "1/3", "2/3", 0.1277], ["Ba", "1c", "2/3", "1/3", 0.1891], ["Si", "3d", 0.0403, 0.7868, 0.4843], ["Si", "3d", 0.451, 0.0738, 0.6962], ["O", "3d", 0.0097, 0.7205, 0.257], ["O", "3d", 0.1188, 0.4107, 0.5447], ["O", "3d", 0.3924, 0.016, 0.9226], ["N", "1a", 0, 0, 0.5333], ["N", "3d", 0.4251, 0.2942, 0.6319]], "relaxed_in": "r²SCAN", "starting_structure": "a calculated one from the Materials Project"}, "values": {"formation_energy_with_its_atom_put_in_its_element_eV": 5.71, "the_same_with_no_atom_moved_eV": 6.49, "element_as": "N₂ molecules", "change_of_net_moment_muB": 1.0}, "ground_state": {"method": "r²SCAN", "program": "dft", "energy_above_hull_meV_per_atom": 0, "magnetic_order": "none"}, "notes_on_the_results": {"notes": ["Of the sites that DFT relaxed, the cheapest is N2.", "Relaxing moves the nearest atoms: 3 Si by between 0.34 Å inwards and 0.09 Å outwards. The distances that shorten by 0.4 Å or more, to under 3.6 Å, are 1 Si–Si from 3.02 to 2.57 Å and 1 O–Si from 3.74 to 3.34 Å.", "The crystal's gap in r²SCAN is 5.12 eV, and the vacancy leaves 1.0 electrons in it, about 2.1 eV above the valence band, and 1.0 empty states in it, about 3.7 eV above the valence band. Further empty levels lie down to about 0.1 eV under the conduction band.", "A learned potential (PET-OMat) gave DFT its first guesses, and found no other low minimum by pushing the atoms around this vacancy. From the undistorted crystal, DFT reached the same energy. Also relaxed: N1, 1.05 eV higher (its largest move is Si's 0.09 Å and its highest filled level lies about 3.5 eV above the valence band)."]}, "run_times": {"this_property": ["The learned potential PET-OMat, relaxations of a supercell with a vacancy (131 atoms, 2 defect positions): 2.4 min on 16 vCPUs (AMD EPYC).", "r²SCAN relaxation in a fixed cell, 7 runs (3 k-points): from 32 s (132 atoms, 5 steps) to 2.3 min (131 atoms, spin-polarised, 14 steps) on 16 vCPUs (AMD EPYC), summing to 7.7 min.", "r²SCAN single point, 9 runs (131 atoms, spin-polarised): from 32 s (3 k-points) to 2.3 min (12 k-points) on 16 vCPUs (AMD EPYC), summing to 7.8 min.", "r²SCAN single point, 2 runs (22 atoms): 15 s (18 k-points) and 25 s (72 k-points) on 4 vCPUs (AMD EPYC).", "Together these used 4.8 vCPU-hours.", "Its runs, timed or not, include those on the perfect crystal, but not any shared ones behind its element's energy."]}}